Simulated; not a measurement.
{"formula": "C2H10CdCl4N2", "space_group": "P2_1/c", "property": "orbital make-up of the electronic states", "method": {"name": "r²SCAN+rVV10, with Löwdin's projections of the states", "program": "our DFT code", "known_error": "In our tests on 61 crystals, our DFT code and VASP agreed within 0.05 eV on a centre and 1 point on a share nine times in ten, but another choice of orbitals often changes a share by 10 to 60% of itself, and typically moves a centre by 0.1 eV, or by 0.3 for an early metal's d and 0.7 for a metal's p."}, "notes": ["Our DFT code projects the states on free atoms' orbitals, made orthogonal by Löwdin's method, and our own script averages over energy, so counts and shares are approximate.", "A shell's centre is the mean energy of the middle 80% of its filled states, over all its element's atoms, and its marks are the means around their 10% and 90% points. Its count includes its share of the bonds, so a formally empty shell has one too.", "What a shell has below the lowest energy that is counted, as in the 2s bands of N, O and F, is left out, so its count can be short.", "In our tests against measurement (in arXiv:1505.05245 and arXiv:2007.11150), r²SCAN put the d states of Zn and Cd 1.6 to 3.2 eV too high.", "Energies are from the valence-band top, and states are counted down to −12 eV, or −17 for Cd 4d. A shell may have gaps between its marks, so its centre is a mean and needn't be a level. Weight in a distant band can pull a mark far out, and the centre too.", "The shares of the highest filled and the lowest empty state are means over any states that are degenerate with them. Those within 0.3 eV can differ, since a flatter band nearby can outweigh that state.", "The remaining notes are on the crystal's structure and ground state.", "The gap in r²SCAN+rVV10 is typically 20 to 30% too narrow, by our tests."], "caution": "Some of these results are doubtful; see the notes after them.", "structure": {"cell": {"a": 8.602, "b": 7.313, "c": 7.235, "beta": 92.7}, "sites": [["N", "4e", 0.2823, 0.0192, 0.4725], ["H", "4e", 0.1923, 0.55, 0.0321], ["H", "4e", 0.2698, 0.4933, 0.8302], ["H", "4e", 0.2714, 0.1575, 0.5016], ["H", "4e", 0.4392, 0.6979, 0.0125], ["H", "4e", 0.4401, 0.535, 0.1944], ["Cd", "2a", 0, 0, 0], ["C", "4e", 0.4349, 0.5521, 0.0443], ["Cl", "4e", 0.0397, 0.7029, 0.2041], ["Cl", "4e", 0.2967, 0.0498, 0.0296]], "relaxed_in": "r²SCAN+rVV10", "starting_structure": "a measured one from the Crystallography Open Database"}, "values": {"filled_shells": {"N 2p": {"electrons_per_atom": 3.9, "centre_eV": -7.37, "lower_mark_eV": -9.1, "upper_mark_eV": -4.3}, "H 1s": {"electrons_per_atom": 0.5, "centre_eV": -6.15, "lower_mark_eV": -9.5, "upper_mark_eV": -3.2}, "Cd 4d": {"electrons_per_atom": 10.0, "centre_eV": -6.54, "lower_mark_eV": -6.8, "upper_mark_eV": -6.0}, "C 2p": {"electrons_per_atom": 2.9, "centre_eV": -5.27, "lower_mark_eV": -8.7, "upper_mark_eV": -3.1}, "Cl 3p": {"electrons_per_atom": 5.7, "centre_eV": -1.23, "lower_mark_eV": -2.9, "upper_mark_eV": -0.5}}, "shares_within_0.3_eV_of_the_valence_band_top_percent": {"Cl 3p": 91, "Cd 4d": 7, "the rest": 1}, "shares_within_0.3_eV_of_the_conduction_band_bottom_percent": {"Cl 3p": 18, "H 1s": 2, "C 2p": 1, "the rest": 79}, "shares_of_the_highest_filled_state_percent": {"Cl 3p": 92, "Cd 4d": 8, "the rest": 1}, "shares_of_the_lowest_empty_state_percent": {"Cl 3p": 16, "H 1s": 2, "C 2p": 1, "N 2p": 1, "the rest": 80}}, "ground_state": {"method": "r²SCAN+rVV10", "program": "our DFT code", "energy_above_hull_meV_per_atom": 59, "magnetic_order": "none"}, "notes_on_the_results": {"notes": ["The rest of the states lies in shells that aren't named, such as most elements' outer s, or in no orbital, as between the atoms. At the conduction-band bottom it is so large that the named shells are a poor description. Most metals' empty p shells aren't projected on, so their neighbours' counts and shares take in part of that weight."]}, "run_times": {"this_property": ["Our DFT code, r²SCAN+rVV10 single point with density of states (38 atoms, 48 k-points, 448-point k-mesh for the density of states): 49 s on 16 vCPUs (AMD EPYC)."]}}